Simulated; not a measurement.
{"series": "Capture at the (+1/0) level of Zn_Ga in crystalline InGaZnO₄, with Ga and Zn ordered in rows, alone and with a neighbouring defect", "what_changes": "the neighbour", "about": "These values are gathered from the members' own records, and the series may have further members that aren't given here. A pair of members is compared in the methods that have both. The methods disagree on it if two put it in opposite orders, each by more than any stated margin, and it's otherwise too close to tell if one is within that margin. Signs are counted likewise. A percentage is null where the mean size is within the margin. Agreement between methods doesn't show that they're right.", "quantities": [{"quantity": "the level above the valence band, in eV", "methods_and_checks": ["DFT, in supercells of 120 to 224 sites, with the screened hybrid HSE06, r²SCAN with 1/ε∞ of exact exchange (DD-r²SCAN), the middle-range hybrid HISS and plain r²SCAN. Each has its own band edges and its own curves, along the line between the two charges' minima. A small v is a vacancy. HSE06's levels passed their lab check, missing 55 measured ones, mostly in Si, Ge and GaN, by 0.13 eV on average (10% of the gap), while HISS's and r²SCAN's failed it. HSE06's differences within a host missed by 0.14 eV, nearly their own mean size, its only three in oxides were about 0.4 eV too shallow, and no gate oxide or silicon nitride was checked."], "members": [{"member": "Zn_Ga", "note": "Its own record has further notes. It's outside the gap in r²SCAN."}, {"member": "Zn_Ga–v_In", "note": "It lies on site 2 of In's 2 kinds (6 O at a mean 2.19 Å in the crystal). Its own record has further notes. The search for starts, in HSE06 or r²SCAN, met a state well under its own lowest Zn_Ga–v_In(+1), at this charge or another, in which the host had rearranged further or another defect had formed. That state wasn't taken as a start. The search for starts, in HSE06 or r²SCAN, met a state well under its own lowest Zn_Ga–v_In(0), at this charge or another, in which the host had rearranged further or another defect had formed. That state wasn't taken as a start.", "HSE06": 0.48, "DD-r²SCAN": 1.14, "HISS": 1.07}, {"member": "Zn_Ga–H_i", "DD-r²SCAN": 0.76, "HISS": 0.64}, {"member": "Li_Zn–Zn_Ga", "note": "Its own record has further notes. Its +1 is a form that was reached from a neighbouring charge, 0.31 eV (10% of the gap) under the search's, and other members may have such a form uncounted. It's outside the gap in r²SCAN."}, {"member": "Si_Ga–Zn_Ga", "note": "It's outside the gap in r²SCAN.", "HSE06": 0.32, "HISS": 0.84}, {"member": "Sn_Ga–Zn_Ga", "note": "It's outside the gap in r²SCAN.", "DD-r²SCAN": 0.83, "HISS": 0.71}, {"member": "Sn_In–Zn_Ga", "note": "It lies on site 1 of In's 2 kinds (6 O at a mean 2.19 Å in the crystal). It's outside the gap in r²SCAN.", "HISS": 0.89, "r²SCAN": -0.05}, {"member": "W_In–Zn_Ga", "note": "It lies on site 1 of In's 2 kinds (6 O at a mean 2.19 Å in the crystal). Its own record has further notes. It's outside the gap in r²SCAN.", "HSE06": 2.89, "DD-r²SCAN": 3.34, "HISS": 3.31, "r²SCAN": 2.08}]}, {"quantity": "the mean of the two charges' relaxation energies, in eV", "methods_and_checks": ["DFT, in supercells of 120 to 224 sites, with the screened hybrid HSE06, r²SCAN with 1/ε∞ of exact exchange (DD-r²SCAN), the middle-range hybrid HISS and plain r²SCAN. Each has its own band edges and its own curves, along the line between the two charges' minima. A small v is a vacancy. These missed their lab check: 20 in HSE06, mostly in GaN, were too large by 0.17 eV on average (53% of their mean), as an offset and not a factor, though changes within a host were good to 28%."], "members": [{"member": "Zn_Ga", "note": "Its own record has further notes. HSE06's, DD-r²SCAN's, HISS's and r²SCAN's rest on an extended curve."}, {"member": "Zn_Ga–v_In", "note": "It lies on site 2 of In's 2 kinds (6 O at a mean 2.19 Å in the crystal). Its own record has further notes. HSE06's rests on an extended curve.", "HSE06": 1.27, "DD-r²SCAN": 1.26, "HISS": 1.41}, {"member": "Zn_Ga–H_i", "note": "HSE06's, DD-r²SCAN's and HISS's rest on an extended curve.", "HSE06": 0.87, "HISS": 1.22}, {"member": "Li_Zn–Zn_Ga", "note": "Its own record has further notes. Its +1 is a form that was reached from a neighbouring charge, 0.31 eV (10% of the gap) under the search's, and other members may have such a form uncounted. HSE06's, DD-r²SCAN's, HISS's and r²SCAN's rest on an extended curve."}, {"member": "Si_Ga–Zn_Ga", "note": "HSE06's and r²SCAN's rest on an extended curve.", "HSE06": 0.89, "DD-r²SCAN": 1.09, "HISS": 1.22}, {"member": "Sn_Ga–Zn_Ga", "note": "HSE06's, DD-r²SCAN's, HISS's and r²SCAN's rest on an extended curve.", "HSE06": 0.86, "DD-r²SCAN": 1.13, "HISS": 1.26}, {"member": "Sn_In–Zn_Ga", "note": "It lies on site 1 of In's 2 kinds (6 O at a mean 2.19 Å in the crystal). HSE06's and r²SCAN's rest on an extended curve.", "HSE06": 0.91, "DD-r²SCAN": 1.1, "HISS": 1.2}, {"member": "W_In–Zn_Ga", "note": "It lies on site 1 of In's 2 kinds (6 O at a mean 2.19 Å in the crystal). Its own record has further notes. HSE06's and r²SCAN's rest on an extended curve.", "HSE06": 0.91, "DD-r²SCAN": 0.99, "HISS": 1.06, "r²SCAN": 0.76}]}, {"quantity": "the classical barrier to capturing an electron, in eV, where the level is in the gap and the curves give one under 2.5", "methods_and_checks": ["DFT, in supercells of 120 to 224 sites, with the screened hybrid HSE06, r²SCAN with 1/ε∞ of exact exchange (DD-r²SCAN), the middle-range hybrid HISS and plain r²SCAN. Each has its own band edges and its own curves, along the line between the two charges' minima. A small v is a vacancy. These missed their lab check: half of 16 in HSE06 were 0.12 to 2.3 eV where the measured activation energy is under 0.09, so a high one doesn't show that the real capture is slow."], "members": [{"member": "Zn_Ga", "note": "Its own record has further notes. HSE06's, DD-r²SCAN's and HISS's rest on an extended curve."}, {"member": "Zn_Ga–v_In", "note": "It lies on site 2 of In's 2 kinds (6 O at a mean 2.19 Å in the crystal). Its own record has further notes. HSE06's, DD-r²SCAN's and HISS's rest on an extended curve."}, {"member": "Zn_Ga–H_i"}, {"member": "Li_Zn–Zn_Ga", "note": "Its own record has further notes. Its +1 is a form that was reached from a neighbouring charge, 0.31 eV (10% of the gap) under the search's, and other members may have such a form uncounted."}, {"member": "Si_Ga–Zn_Ga"}, {"member": "Sn_Ga–Zn_Ga"}, {"member": "Sn_In–Zn_Ga", "note": "It lies on site 1 of In's 2 kinds (6 O at a mean 2.19 Å in the crystal)."}, {"member": "W_In–Zn_Ga", "note": "It lies on site 1 of In's 2 kinds (6 O at a mean 2.19 Å in the crystal). Its own record has further notes."}]}, {"quantity": "the classical barrier to capturing a hole, in eV, where the level is in the gap and the curves give one under 2.5", "methods_and_checks": ["DFT, in supercells of 120 to 224 sites, with the screened hybrid HSE06, r²SCAN with 1/ε∞ of exact exchange (DD-r²SCAN), the middle-range hybrid HISS and plain r²SCAN. Each has its own band edges and its own curves, along the line between the two charges' minima. A small v is a vacancy. These missed their lab check: half of 16 in HSE06 were 0.12 to 2.3 eV where the measured activation energy is under 0.09, so a high one doesn't show that the real capture is slow."], "members": [{"member": "Zn_Ga", "note": "Its own record has further notes. HSE06's, DD-r²SCAN's and HISS's rest on an extended curve."}, {"member": "Zn_Ga–v_In", "note": "It lies on site 2 of In's 2 kinds (6 O at a mean 2.19 Å in the crystal). Its own record has further notes. HSE06's, DD-r²SCAN's and HISS's rest on an extended curve.", "DD-r²SCAN": 0.01}, {"member": "Zn_Ga–H_i", "note": "HSE06's, DD-r²SCAN's and HISS's rest on an extended curve.", "DD-r²SCAN": 0.01, "HISS": 0.06}, {"member": "Li_Zn–Zn_Ga", "note": "Its own record has further notes. Its +1 is a form that was reached from a neighbouring charge, 0.31 eV (10% of the gap) under the search's, and other members may have such a form uncounted. HSE06's and DD-r²SCAN's rest on an extended curve."}, {"member": "Si_Ga–Zn_Ga", "note": "HSE06's, DD-r²SCAN's and HISS's rest on an extended curve.", "HSE06": 0.06, "DD-r²SCAN": 0.0}, {"member": "Sn_Ga–Zn_Ga", "note": "HSE06's, DD-r²SCAN's and HISS's rest on an extended curve.", "DD-r²SCAN": 0.01, "HISS": 0.05}, {"member": "Sn_In–Zn_Ga", "note": "It lies on site 1 of In's 2 kinds (6 O at a mean 2.19 Å in the crystal). HSE06's and DD-r²SCAN's rest on an extended curve.", "HSE06": 0.06, "DD-r²SCAN": 0.0, "HISS": 0.01}, {"member": "W_In–Zn_Ga", "note": "It lies on site 1 of In's 2 kinds (6 O at a mean 2.19 Å in the crystal). Its own record has further notes. HSE06's, DD-r²SCAN's and HISS's rest on an extended curve."}]}]}